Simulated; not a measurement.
{"formula": "Rb2Ce2CdSe6", "space_group": "C2/m", "property": "band gap", "method": {"name": "HSE06, without phonons or spin–orbit coupling, but for the values that name the coupling", "program": "dft", "known_error": "In our three tests on gaps that end in an empty f level, HSE06 without spin–orbit coupling lay 0 to 1.1 eV above the measured optical gap."}, "notes": ["Coordinates of k are in the reciprocal axes of the conventional cell.", "The remaining notes are on the crystal's structure and ground state.", "r²SCAN leaves the 4f electron of trivalent Ce at the Fermi level, which can make an insulator a metal. A partly filled 4f shell has several states in r²SCAN, and a calculation can end in one that is up to 0.1 eV per atom above the lowest."], "caution": "The crystal's structure or ground state is in some doubt; see the notes after the results.", "structure": {"cell": {"a": 7.183, "b": 12.493, "c": 8.389, "beta": 106.04}, "sites": [["Rb", "4g", 0, 0.1628, 0], ["Ce", "4h", 0, 0.3336, 0.5], ["Cd", "2c", 0, 0, 0.5], ["Se", "4i", 0.2715, 0, 0.3069], ["Se", "8j", 0.2327, 0.1696, 0.6952]], "relaxed_in": "r²SCAN+rVV10", "starting_structure": "a calculated one from the Alexandria database"}, "values": {"band_gap_eV": 1.88, "gap_type": "indirect", "valence_top_at": "zone-boundary point k = (0.5, 0.5, −0.5)", "conduction_bottom_at": "zone-boundary point k = (0, 0, 0.5)", "least_direct_gap_eV": 1.95, "least_direct_gap_at": "Γ", "band_gap_with_spin_orbit_eV": 1.81}, "ground_state": {"method": "r²SCAN+rVV10", "program": "dft", "energy_above_hull_meV_per_atom": 79, "band_gap_eV": 1.1, "magnetic_order": "none"}, "notes_on_the_results": {"notes": ["The gap with spin–orbit coupling is HSE06's, less the 0.07 eV that the coupling takes from the gap in r²SCAN on this structure.", "The remaining notes are on the crystal's structure and ground state.", "Its Ce comes out tetravalent, with no moment, which is doubtful in a compound without N, O, F or Cl: in our tests Ce was trivalent in all 30 such compounds that had a gap and a measured structure, though most of their formulas ask for that. So the real crystal, if it exists, may have moments on Ce, and then a narrower gap or none, whatever the method's usual error."]}, "run_times": {"this_property": ["HSE06 single point with band energies (11 atoms, 48 k-points, bands at 5 k-points): 6.2 min on 16 vCPUs (Intel Xeon).", "r²SCAN single point, 2 runs (11 atoms): 10 s (30 k-points) and 24 s (108 k-points) on 4 vCPUs (Intel Xeon).", "r²SCAN single point with band energies, 2 runs (11 atoms, 30 k-points): 16 s (bands at 66 k-points) and 24 s (bands at 77 k-points) on 16 vCPUs (Intel Xeon).", "r²SCAN+SOC single point with band energies (11 atoms, 30 k-points, with a search for the band edges over many further k-points): 20 s on 16 vCPUs (Intel Xeon).", "Together these used 1.9 vCPU-hours.", "Of these, the runs added for a study of the band edges with spin–orbit coupling (methods run: r²SCAN, r²SCAN+SOC) used 18 vCPU-minutes.", "A calculation may also rest on runs that weren't added for it."]}}